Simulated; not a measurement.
{"material": "amorphous Si₃N₄", "defect": "Pt in place of Si", "method": "These results are calculated by density functional theory, in the hybrid HSE06 unless a key names another functional. The film is modelled by 6 periodic cells, with no surface, which were chosen from 32 for a low energy, a wide gap and few dangling bonds. First learned NEP potentials quenched them from the melt at about 20 K/ps and a chosen density, with springs against gas molecules, and the learned PET-MAD-S 1.6 annealed those. r²SCAN then aged each by keeping whichever of over 100 local disturbances lowered it, and r²SCAN+rVV10 relaxed it to zero stress. Plain r²SCAN then relaxed its atoms once more. Each site is a random Si atom of a cell. The film only relaxes about the defect, and isn't melted or annealed with it, so an impurity that was there during growth may be bonded otherwise. Our plane-wave PAW DFT code relaxed each charge at fixed volume and spin, first in r²SCAN (500 eV) from distorted starts and from the neighbouring charges' structures, and then in HSE06 (450 eV) from the best of those, at Γ. Spin–orbit coupling and zero-point motion are left out. Charged cells have Kumagai and Oba's correction, and vertical levels that of Gake et al., both in our own code, with the film's dielectric constants from perturbation theory in r²SCAN, at Γ in one to three of its cells.", "known_error": "In our tests, mostly on vacancies, H and main-group guests in oxides and nitrides, a site's thermodynamic level in HSE06 moved by 0.05 eV in VASP at the same structures (root mean square), by 0.2 in a cell four times as large, and by 0.2 with 60% more starts, which moved a mean of six sites by 0.1. Most hardly moved, and a few by 1 eV or more. Those starts moved HSE06's vertical levels by 0.4 eV, and formation energies in both HSE06 and r²SCAN by 0.2, apart from two sites in Si₃N₄. Where we compared them, HSE06's gaps of such cells lay from about 1.5 eV under measured ones (SiO₂ and AlN) to about 1 over (Nb₂O₅), so whether a level near an edge is in a real film's gap isn't settled.", "check_against_measurements": "We found no measured level of an identified defect in an amorphous nitride. In HSE06, eleven vertical levels in amorphous oxides were 0.9 eV from measured absorption, photoemission and detrapping energies (root mean square), which misses our bar of 0.6, though an absorption also has the attraction that these leave out. The error in a change was 1.2 eV, against 2.1 for predicting none. HSE06's thermodynamic levels in two silicate glasses failed against redox potentials in melts: under 80% of pairs were in order, and changes were worse than predicting none. A melt compensates each charge and these cells don't, and the errors follow the defect's charge, by about 1 eV for each unit.", "definitions": "A level is the Fermi level at which two relaxed charges are equal in energy, whatever barrier lies between them. A vertical level keeps the atoms of its first charge, and has no attraction between electron and hole. Each method's edges are its own highest filled and lowest empty levels of the same cell with nothing added. They can be tail states, and they and the film's own traps can lie on the miscoordinated atoms that a fast quench leaves. U is the level at which a charge gains an electron less that at which it loses one. It is given only at sites where every carrier is on or beside the defect, and the spin on the Pt changes in both steps with no bond between anions made or broken, so its mean needn't be the difference of the mean levels. A carrier counts as spread if under about half of it lies in a sphere of 15 atoms' volume. So small a cell can't hold a shallow, hydrogen-like state. A state with no unpaired electron is spin-restricted. Each method has its own state of each charge, which is the lowest that it found, except that one with a spread carrier has to be 0.7 eV lower to count, and one with a carrier trapped elsewhere 0.5 eV. Charges that weren't tried can be lower, as the film itself can trap further carriers. A bond is any contact within 0.45 Å of the covalent radii's sum that no third atom bridges at over 80°. Formation energies have the Fermi level at the method's own valence edge, and exchange atoms with fcc Pt and Si. They leave out what the glass itself gained, where undoing the defect shows a gain. If the Pt held all the change, its formal valence would be the charge plus 4. An atom's spin or share is that in its Voronoi cell.", "charges_tried": ["+1", "0", "−1", "−2", "−3"], "charges_left_out_as_too_large_for_the_cell": ["−4"], "site": "2 of 6", "place_angstrom": [1.3, 3.11, 8.44], "bonds_of_the_Si_that_was_there_in_r2scan": "N at 1.72, N at 1.75, N at 1.75, N at 1.78 Å", "the_host_cells_atoms_by_number_of_bonds_in_r2scan": {"N": {"2": 1, "3": 60, "4": 3}, "Si": {"4": 46, "5": 2}}, "structure_before_relaxing_made_from_the_r2scan_host": {"lattice_angstrom": [[10.619, -0.158, -0.106], [-0.158, 10.69, -0.141], [-0.106, -0.141, 10.479]], "positions_angstrom": {"N1": [0.55, 4.46, 7.62], "N2": [4.6, 6.64, 1.6], "N3": [0.06, 0.04, 9.48], "N4": [8.17, 7.61, 5.54], "N5": [5.01, 1.41, 7.91], "N6": [9.99, 6.92, 7.73], "N7": [3.79, 0.19, 2.84], "N8": [1.54, 6.43, 2.78], "N9": [5.34, 2.45, 2.53], "N10": [9.63, 4.79, 9.61], "N11": [8.57, 9.39, 0.23], "N12": [2.85, 2.61, 3.83], "N13": [8.96, 4.4, 1.33], "N14": [6.06, 8.9, 1.23], "N15": [9.39, 5.34, 3.94], "N16": [0.97, 1.73, 7.36], "N17": [8.9, 1.53, 7.37], "N18": [7.3, 2.91, 9.3], "N19": [1.65, 4.62, 5.12], "N20": [2.07, 8.1, 8.61], "N21": [0.48, 9.07, 1.73], "N22": [0.34, 3.34, 2.8], "N23": [2.88, 5.61, 7.9], "N24": [4.03, 3.67, 6.18], "N25": [1.42, 6.94, 6.08], "N26": [4.28, 9.87, 5.14], "N27": [3.47, 9.45, 0.34], "N28": [5.15, 1.53, 4.97], "N29": [1.36, 10.52, 4.1], "N30": [-0.05, 8.21, 4.43], "N31": [8.09, 2.64, 3.16], "N32": [10.11, 2.69, 4.92], "N33": [9.4, 1.93, 0.3], "N34": [3.03, 3.09, 8.62], "N35": [6.72, 2.96, 6.47], "N36": [8.3, 8.12, 2.8], "N37": [1.63, 1.11, 1.49], "N38": [6.93, 7.29, 7.66], "N39": [3.98, 5.3, 3.74], "N40": [2.85, 8.22, 4.15], "N41": [4.43, 7.19, 9.51], "N42": [4.89, 9.41, 8.45], "N43": [5.58, 4.73, 8.1], "N44": [5.77, 7.71, 4.06], "N45": [2.2, 6.57, 0.4], "N46": [4.1, 1.62, 0.25], "N47": [9.72, 0.06, 5.54], "N48": [6.36, 5.55, 5.37], "N49": [7.35, 0.08, 9.34], "N50": [6.81, -0.2, 6.52], "N51": [6.74, 5.3, 2.7], "N52": [0.83, 9.57, 6.78], "N53": [9.88, 0.44, 2.74], "N54": [7.0, 0.95, 1.13], "N55": [2.98, 3.95, 1.55], "N56": [4.83, 7.48, 6.45], "N57": [7.17, 5.92, -0.07], "N58": [9.87, 6.99, 0.83], "N59": [8.34, 4.55, 7.32], "N60": [5.41, 4.22, 0.36], "N61": [8.78, 9.35, 7.65], "N62": [2.68, 0.18, 8.81], "N63": [6.59, 10.54, 3.47], "N64": [0.72, 2.88, 10.04], "Si65": [0.19, 9.79, 5.16], "Si66": [4.62, 8.1, 0.63], "Si67": [0.58, 10.62, 2.52], "Si68": [3.36, 0.32, 1.18], "Si69": [1.91, 2.86, 2.38], "Si70": [5.16, 2.37, 6.41], "Si71": [6.01, 0.01, 8.06], "Si72": [3.22, 4.07, 4.69], "Si73": [8.54, 7.73, 7.23], "Si74": [5.89, 0.03, 5.09], "Si75": [6.84, 1.52, 2.72], "Si76": [4.31, 8.19, 5.04], "Si77": [7.69, 1.59, 10.31], "Si78": [8.51, -0.06, 6.72], "Si79": [5.98, 5.63, 1.19], "Si80": [5.6, 5.83, 3.87], "Si81": [3.21, 9.35, 9.07], "Si82": [0.13, 4.29, 4.31], "Si83": [1.45, 7.29, 4.33], "Si84": [6.7, 8.83, 2.92], "Si85": [3.69, 1.57, 9.02], "Si86": [9.71, 1.98, 3.33], "Si87": [8.93, 9.93, 9.21], "Si88": [9.95, 3.58, 0.15], "Si89": [8.23, 4.39, 2.87], "Si90": [1.65, 5.39, 6.66], "Si91": [4.47, 3.08, 1.15], "Si92": [3.94, 4.32, 7.79], "Si93": [10.22, 1.64, 6.21], "Si94": [6.99, 10.07, 0.37], "Si95": [4.25, 1.71, 3.57], "Si96": [9.39, 8.5, 1.46], "Si97": [3.05, 5.73, 2.02], "Si98": [9.09, 7.19, 4.14], "Si99": [6.51, 7.19, 5.89], "Si100": [0.37, 1.46, 0.15], "Si101": [1.14, 0.17, 8.07], "Si102": [8.85, 5.76, 0.32], "Si103": [7.93, 2.86, 7.65], "Si104": [2.77, 6.66, 9.3], "Si105": [0.94, 7.31, 1.36], "Si106": [5.31, 7.75, 8.09], "Si107": [6.71, 4.64, 6.7], "Si108": [2.96, 9.94, 4.0], "Si109": [6.38, 4.36, 9.57], "Si110": [0.9, 7.96, 7.35], "Si111": [9.78, 5.19, 8.0], "Pt112": [1.3, 3.11, 8.44]}}, "gap_in_hse06_ev": 4.48, "gap_in_r2scan_ev": 3.59, "levels": [{"charges": "+1/0", "above_valence_edge_in_hse06_ev": 0.66, "below_conduction_edge_in_hse06_ev": 3.82, "above_valence_edge_in_r2scan_ev": 0.08, "notes_on_hse06": ["Here a carrier lies mainly on the film's atoms beyond the defect's first neighbours at charge +1, in a trap that the film has anyway or that the defect made."]}, {"charges": "0/−1", "above_valence_edge_in_hse06_ev": 0.93, "below_conduction_edge_in_hse06_ev": 3.55, "above_valence_edge_in_r2scan_ev": 0.54}, {"charges": "−1/−2", "above_valence_edge_in_hse06_ev": 1.26, "below_conduction_edge_in_hse06_ev": 3.22, "above_valence_edge_in_r2scan_ev": 0.85}, {"charges": "−2/−3", "above_valence_edge_in_hse06_ev": 3.79, "below_conduction_edge_in_hse06_ev": 0.69, "above_valence_edge_in_r2scan_ev": 2.88}], "vertical_levels": [{"from_charge": "0", "to_charge": "−1", "above_valence_edge_in_hse06_ev": 2.19, "below_conduction_edge_in_hse06_ev": 2.28}, {"from_charge": "−1", "to_charge": "−2", "above_valence_edge_in_hse06_ev": 2.12, "below_conduction_edge_in_hse06_ev": 2.35}, {"from_charge": "−2", "to_charge": "−1", "above_valence_edge_in_hse06_ev": 0.62, "below_conduction_edge_in_hse06_ev": 3.86}, {"from_charge": "−2", "to_charge": "−3", "above_valence_edge_in_hse06_ev": 5.36, "below_conduction_edge_in_hse06_ev": -0.88, "notes_on_hse06": ["Here it lies within the conduction band."]}, {"from_charge": "−3", "to_charge": "−2", "above_valence_edge_in_hse06_ev": 1.93, "below_conduction_edge_in_hse06_ev": 2.55}], "u_by_charge_in_hse06_ev": {"−1": 0.33, "−2": 2.53}, "states_in_hse06": [{"charge": "+1", "unpaired_electrons": 1, "carriers": "some trapped elsewhere in the film", "lowest_of_the_charges_tried_at_fermi_levels": "below 0.66 eV", "formation_energy_in_r2scan_ev": 7.02, "correction_included_in_hse06_ev": 0.4, "bonds_of_the_added_Pt": "N at 1.96, N at 2.00, N at 2.05, N at 2.10, N at 2.42 Å", "atoms_with_most_spin": [{"atom": "N16", "spin": 0.83, "from_the_added_atom_angstrom": 3.5, "bonds": "Si at 1.72, Si at 1.73 Å"}], "other_minima": [{"uncorrected_energy_over_this_in_hse06_ev": 0.16, "unpaired_electrons": 3}, {"uncorrected_energy_over_this_in_hse06_ev": 0.55, "unpaired_electrons": 3}, {"uncorrected_energy_over_this_in_hse06_ev": 0.87, "unpaired_electrons": 3}], "unpaired_electrons_tried_in_either_method": [1, 3, 5], "starts": {"HSE06": 6, "r²SCAN": 29}, "largest_force_ev_per_angstrom": 0.025, "relaxed_positions_of_atoms_that_moved_over_0.15_angstrom": {"N10": [9.94, 4.66, 9.76], "N12": [2.78, 2.69, 3.62], "N13": [8.81, 4.4, 1.37], "N16": [1.05, 1.53, 7.05], "N22": [0.24, 3.42, 2.59], "N23": [2.65, 5.46, 8.11], "N32": [10.16, 2.64, 4.78], "N34": [3.2, 3.18, 8.81], "N37": [1.66, 0.94, 1.5], "N55": [3.07, 4.08, 1.43], "N64": [0.94, 2.84, 10.72], "Si69": [1.86, 2.92, 2.03], "Si88": [10.06, 3.5, 0.64], "Si93": [10.22, 1.57, 6.05], "Pt112": [1.57, 4.14, 9.35]}}, {"charge": "0", "unpaired_electrons": 0, "carriers": "on or beside the defect", "lowest_of_the_charges_tried_at_fermi_levels": "above 0.66 eV and below 0.93 eV", "formation_energy_in_r2scan_ev": 7.1, "bonds_of_the_added_Pt": "N at 1.96, N at 1.99, N at 2.04, N at 2.11, N at 2.38 Å", "other_minima": [{"uncorrected_energy_over_this_in_hse06_ev": 0.12, "unpaired_electrons": 0}, {"uncorrected_energy_over_this_in_hse06_ev": 0.54, "unpaired_electrons": 2}, {"uncorrected_energy_over_this_in_hse06_ev": 0.94, "unpaired_electrons": 4, "carriers": "some trapped elsewhere in the film"}], "unpaired_electrons_tried_in_either_method": [0, 2, 4], "starts": {"HSE06": 4, "r²SCAN": 27}, "largest_force_ev_per_angstrom": 0.009, "relaxed_positions_of_atoms_that_moved_over_0.15_angstrom": {"N10": [9.94, 4.65, 9.75], "N12": [2.78, 2.68, 3.64], "N16": [1.12, 1.56, 7.04], "N22": [0.25, 3.41, 2.59], "N23": [2.63, 5.45, 8.09], "N34": [3.19, 3.19, 8.84], "N37": [1.66, 0.94, 1.49], "N55": [3.09, 4.07, 1.47], "N64": [0.95, 2.85, 10.71], "Si69": [1.87, 2.91, 2.04], "Si88": [10.07, 3.48, 0.66], "Pt112": [1.52, 4.12, 9.28]}}, {"charge": "−1", "unpaired_electrons": 1, "carriers": "on or beside the defect", "lowest_of_the_charges_tried_at_fermi_levels": "above 0.93 eV and below 1.26 eV", "formation_energy_in_r2scan_ev": 7.63, "correction_included_in_hse06_ev": 0.01, "bonds_of_the_added_Pt": "N at 1.94, N at 1.97, N at 2.02, N at 2.19 Å", "atoms_with_most_spin": [{"atom": "Pt112", "spin": 0.41}, {"atom": "N34", "spin": 0.25, "from_the_added_atom_angstrom": 1.9, "bonds": "Si at 1.67, Si at 1.72, Pt at 1.94 Å"}, {"atom": "N1", "spin": 0.21, "from_the_added_atom_angstrom": 2.0, "bonds": "Si at 1.67, Si at 1.71, Pt at 1.97 Å"}], "other_minima": [{"uncorrected_energy_over_this_in_hse06_ev": 0.9, "unpaired_electrons": 3}], "unpaired_electrons_tried_in_either_method": [1, 3], "starts": {"HSE06": 2, "r²SCAN": 25}, "largest_force_ev_per_angstrom": 0.042, "relaxed_positions_of_atoms_that_moved_over_0.15_angstrom": {"N1": [0.19, 4.6, 7.21], "N12": [2.82, 2.68, 3.66], "N18": [7.17, 2.88, 9.22], "N21": [0.42, 8.96, 1.84], "N22": [0.36, 3.53, 2.93], "N23": [2.58, 5.36, 8.09], "N33": [9.33, 1.94, -0.03], "N34": [3.3, 3.03, 8.78], "N37": [1.79, 0.71, 1.46], "N53": [10.14, 0.7, 2.31], "N55": [3.12, 4.09, 1.52], "N59": [8.17, 4.59, 7.42], "N64": [0.81, 2.76, 11.05], "Si67": [0.72, 10.53, 2.5], "Si69": [1.8, 3.11, 2.1], "Si85": [3.75, 1.46, 9.11], "Si86": [9.82, 2.09, 3.27], "Si100": [0.24, 1.3, 0.61], "Si101": [1.1, 0.2, 8.22], "Pt112": [1.55, 3.43, 8.03]}}, {"charge": "−2", "unpaired_electrons": 0, "carriers": "on or beside the defect", "lowest_of_the_charges_tried_at_fermi_levels": "above 1.26 eV and below 3.79 eV", "formation_energy_in_r2scan_ev": 8.49, "correction_included_in_hse06_ev": 0.4, "bonds_of_the_added_Pt": "N at 2.01, N at 2.04, N at 2.12, N at 2.17 Å", "unpaired_electrons_tried_in_either_method": [0, 2], "starts": {"HSE06": 1, "r²SCAN": 21}, "largest_force_ev_per_angstrom": 0.027, "relaxed_positions_of_atoms_that_moved_over_0.15_angstrom": {"N1": [0.08, 4.65, 6.94], "N10": [9.76, 4.67, 9.54], "N12": [2.82, 2.7, 3.66], "N18": [7.15, 2.87, 9.22], "N19": [1.72, 4.75, 5.05], "N21": [0.39, 8.94, 1.87], "N22": [0.34, 3.6, 3.03], "N23": [2.54, 5.38, 8.1], "N25": [1.55, 7.03, 6.14], "N33": [9.35, 1.94, -0.05], "N34": [3.27, 3.05, 8.83], "N37": [1.77, 0.62, 1.42], "N53": [10.16, 0.72, 2.32], "N55": [3.12, 4.13, 1.54], "N59": [8.12, 4.59, 7.46], "N64": [0.8, 2.76, 11.14], "Si67": [0.71, 10.52, 2.5], "Si69": [1.77, 3.23, 2.17], "Si82": [0.09, 4.32, 4.61], "Si86": [9.83, 2.12, 3.27], "Si100": [0.26, 1.29, 0.64], "Si101": [1.1, 0.21, 8.22], "Si111": [9.65, 5.21, 7.92], "Pt112": [1.48, 3.48, 8.01]}}, {"charge": "−3", "unpaired_electrons": 1, "carriers": "on or beside the defect", "lowest_of_the_charges_tried_at_fermi_levels": "above 3.79 eV", "formation_energy_in_r2scan_ev": 11.37, "correction_included_in_hse06_ev": 1.25, "bonds_of_the_added_Pt": "N at 2.11, N at 2.16, N at 2.17, Si at 2.29, N at 2.38 Å", "atoms_with_most_spin": [{"atom": "Pt112", "spin": 0.57}, {"atom": "N34", "spin": 0.18, "from_the_added_atom_angstrom": 2.2, "bonds": "Si at 1.65, Si at 1.67, Pt at 2.17 Å"}], "unpaired_electrons_tried_in_either_method": [1, 3], "starts": {"HSE06": 1, "r²SCAN": 20}, "largest_force_ev_per_angstrom": 0.026, "relaxed_positions_of_atoms_that_moved_over_0.15_angstrom": {"N1": [0.33, 4.51, 7.41], "N12": [2.83, 2.68, 3.67], "N16": [1.06, 1.57, 7.16], "N33": [9.48, 1.95, 0.01], "N34": [3.3, 3.11, 8.86], "N37": [1.68, 0.97, 1.42], "N55": [3.15, 4.07, 1.56], "N64": [0.86, 3.13, 10.98], "Si69": [1.8, 3.06, 2.08], "Si100": [0.54, 1.54, 0.03], "Pt112": [1.15, 2.81, 8.86]}}]}